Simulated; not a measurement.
{"formula": "Hg2TeSe", "space_group": "P-4m2", "property": "band gap", "method": {"name": "HSE06, without phonons or spin–orbit coupling, but for the values that name the coupling", "program": "dft", "known_error": "In our tests HSE06 closed several narrow gaps, of up to 0.3 eV, and an optical one of 0.75 eV. A zero can also be false where the real crystal has a lower symmetry."}, "notes": ["The calculation keeps the crystal's symmetry, so it could miss a gap that needs orbitals or charges to order, or atoms to pair."], "caution": "The crystal's structure or ground state is in some doubt; see the notes after the results.", "values": {"band_gap_eV": 0.0, "band_gap_with_spin_orbit_eV": 0.0}, "structure": {"cell": {"a": 4.49, "c": 6.313}, "sites": [["Hg", "2g", 0, 0.5, 0.2657], ["Te", "1a", 0, 0, 0], ["Se", "1c", 0.5, 0.5, 0.5]], "relaxed_in": "r²SCAN+rVV10", "starting_structure": "a calculated one from the Open Quantum Materials Database"}, "ground_state": {"method": "r²SCAN+rVV10", "program": "dft", "energy_above_hull_meV_per_atom": 24, "band_gap_eV": 0.0, "band_gap_with_spin_orbit_eV": 0.0, "magnetic_order": "none"}, "notes_on_the_results": {"notes": ["The bands touch, cross or nearly do, so any gap is under 0.05 eV.", "The band edges aren't followed once the gap has closed, so how far the bands overlap or have crossed is unknown.", "When HSE06 is made self-consistent with spin–orbit coupling, any gap is still under 0.05 eV.", "The remaining notes are on the crystal's structure and ground state.", "Another structure of this formula, one from Alexandria in space group I-42d, lies 7 meV per atom below the crystal.", "The ground state's bands, in r²SCAN+rVV10, touch or overlap only slightly, and that functional can close a real gap."]}, "run_times": {"this_property": ["HSE06 single point (4 atoms, 108 k-points): 18 s on 16 vCPUs (AMD EPYC).", "HSE06+SOC single point with band energies (4 atoms, 108 k-points, bands at 1 k-point): 2.0 min on 16 vCPUs (AMD EPYC).", "Together these used 37 vCPU-minutes."]}}